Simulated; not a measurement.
{"title": "Ru dissolved in Ta₂N", "series": ["Guests in Ta₂N, between the sites", "Guests in Ta₂N, on the N site", "Guests in Ta₂N, on the Ta site", "Ru in conducting nitrides, between the sites", "Ru in conducting nitrides, on a metal's site", "Ru in conducting nitrides, on a non-metal's site"], "method": "Plane-wave PAW DFT in our DFT code, in a neutral periodic cell of the ideal crystal, of fixed size, at 0 K, with no zero-point energy or spin–orbit coupling. The learned potential PET-OMat-S 1.0 proposed starting structures, and gives none of the values. r²SCAN relaxed them with quicker settings: a 2×2×2 k-mesh, a smearing of 0.2 eV, coarser grids, larger cores for a host's late metals, and plane waves that fade out around 390 eV. r²SCAN's energies are single points at those structures, on a 6×6×6 mesh (interpolated from a coarser one) with that cutoff at 510 eV and a search for lower electronic and magnetic states, and are extrapolated from a smearing of 0.1 eV to none. PBEsol, RPBE and optB86b-vdW gave single points on the coarse mesh, with spin only where r²SCAN has moments and with those structures stretched to each one's own lattice, and take r²SCAN's correction for the mesh. Tantalum has 13 valence electrons.", "definitions": "A solution energy is that of putting one guest atom in the crystal, and is positive where that costs energy. The guest comes from hexagonal close-packed Ru. A removed host atom goes to a reservoir at either of two limits. Each is where the host meets that pure element (body-centred cubic Ta; N₂ gas) or, if that comes first, where the other element's vacancies cost nothing. Each method has its own limits, which are named as in r²SCAN. These are outer bounds, which ignore antisites, the host's other compounds and any that the guest would form. A relaxation volume is by how much the defect would swell the crystal at a fixed shape (which the bulk modulus also assumes), from the cell's pressure. The strain energy is roughly what that swelling would take off the solution energy, and hasn't been taken off. A route's highest saddle includes the making of any vacancy, and so is its activation energy in equilibrium, along its easiest direction. Routes and sites that aren't listed aren't compared, and may be lower.", "known_errors": "These solution energies haven't been checked against measurements. Interstitials' barriers in compounds haven't been checked against measurements. In compounds, activation energies were on average 51% off the measured ones, and 9 of 10 were too high. That misses our mark for the values. In tests, a final mesh 1.6 times as dense moved 9 solution energies by 0.03 eV on average (0.9% of their size, and 0.06 eV at most). Cells of twice the size moved 15 solution energies by 0.05 eV on average (1.4% of their size, and 0.19 eV at most). VASP in our DFT code's place moved 9 solution energies by 0.01 eV on average (0.3% of their size, and 0.03 eV at most).", "doubts": ["Some of these results are doubtful; see the notes after them."], "host": {"name": "Ta₂N", "structure": "ε-Fe₂N type, a hexagonal metal with half its octahedral holes filled", "space_group": "P-31m (162)", "r²SCAN lattice constants, Å": [5.29, 5.29, 4.931], "r²SCAN bulk modulus, GPa": 298, "supercell": "108 sites, at least 11.67 Å from their images", "formation energy, eV per atom": {"r²SCAN": -1.03, "PBEsol": -1.06, "RPBE": -0.78, "optB86b-vdW": -1.03}, "r²SCAN mean Bader charges, e": {"Ta": 0.93, "N": -1.86}, "r²SCAN chemical potentials, in eV from the pure elements'": {"Ta-rich": {"Ta": 0.0, "N": -3.09}, "N-rich": {"Ta": -1.54, "N": 0.0}}}, "sites": {"on the Ta site": {"solution energy, eV": {"against pure Ta": {"r²SCAN": 2.25, "PBEsol": 2.2, "RPBE": 2.07, "optB86b-vdW": 2.15}, "Ta-rich": {"r²SCAN": 2.25, "PBEsol": 2.2, "RPBE": 2.07, "optB86b-vdW": 2.15}, "N-rich": {"r²SCAN": 0.7, "PBEsol": 0.62, "RPBE": 0.9, "optB86b-vdW": 0.61}}, "agreement": "r²SCAN, PBEsol, RPBE and optB86b-vdW put its value against pure Ta from 2.07 to 2.25 eV, a spread of 8% of r²SCAN's value.", "in r²SCAN": {"guest's nearest atoms' distances, Å": {"N": [2.07, 2.2, 2.2]}, "guest's Bader charge, e": -0.26, "guest's Bader volume, Å³": 16.8, "guest's moment, μB": 0.0, "relaxation volume, Å³": -2.3, "those distances in the perfect crystal, Å": {"N": [2.14, 2.16, 2.16]}, "guest's distance from the site, Å": 0.1, "largest move of a host atom, Å": 0.05, "strain energy of the fixed cell, eV": 0.0, "atoms around the guest (x y z from it, Å)": "N 1.66 0.00 1.23; N -0.96 -1.55 -1.24; N -0.96 1.55 -1.24; Ta 2.53 -1.49 0.01; Ta 2.53 1.49 0.01; Ta 0.77 -1.51 2.42; Ta 0.77 1.51 2.42; Ta -0.11 -3.01 0.03; Ta -0.11 3.01 0.03; Ta 0.76 -1.53 -2.49; Ta 0.76 1.53 -2.49; Ta -1.87 0.00 -2.44; Ta -1.87 0.00 2.49; Ta -2.71 -1.53 0.00; Ta -2.71 1.53 0.00"}}, "on the N site": {"solution energy, eV": {"against pure N": {"r²SCAN": 7.42, "PBEsol": 7.66, "RPBE": 6.49, "optB86b-vdW": 7.43}, "Ta-rich": {"r²SCAN": 4.34, "PBEsol": 4.49, "RPBE": 4.14, "optB86b-vdW": 4.33}, "N-rich": {"r²SCAN": 7.42, "PBEsol": 7.66, "RPBE": 6.49, "optB86b-vdW": 7.43}}, "agreement": "r²SCAN, PBEsol, RPBE and optB86b-vdW put its value against pure N from 6.49 to 7.66 eV, a spread of 16% of r²SCAN's value.", "in r²SCAN": {"guest's nearest atoms' distances, Å": {"Ta": [2.29, 2.29, 2.29, 2.89, 2.89, 2.89]}, "guest's Bader charge, e": -1.54, "guest's Bader volume, Å³": 18.7, "guest's moment, μB": 0.0, "relaxation volume, Å³": 16.0, "those distances in the perfect crystal, Å": {"Ta": [2.14, 2.14, 2.14, 2.14, 2.14, 2.14]}, "guest's distance from the site, Å": 1.13, "largest move of a host atom, Å": 0.55, "strain energy of the fixed cell, eV": 0.17, "atoms around the guest (x y z from it, Å)": "Ta -2.29 0.00 0.01; Ta 1.15 -1.98 0.01; Ta 1.15 1.99 0.01; Ta -0.87 -1.52 2.30; Ta -0.88 1.52 2.30; Ta 1.75 0.00 2.30; Ta -0.88 -1.53 -2.55; Ta -0.88 1.53 -2.55; Ta 1.77 0.00 -2.55; N -2.71 -1.56 -1.35; N 0.00 -3.13 -1.35; N -2.71 1.57 -1.35; N 0.00 3.13 -1.35; N 2.71 -1.57 -1.35; N 2.71 1.57 -1.35", "each Wyckoff site's energy over the lowest, with the quicker settings, eV": [["1a", 0.0], ["2d", 0.14]]}}, "added, as an interstitial": {"solution energy, eV": {"r²SCAN": 6.72, "PBEsol": 6.82, "RPBE": 6.51, "optB86b-vdW": 6.52}, "agreement": "r²SCAN, PBEsol, RPBE and optB86b-vdW put it from 6.51 to 6.82 eV, a spread of 5% of r²SCAN's value.", "in r²SCAN": {"form": "The guest lies off the sites, 2.15 Å from the nearest.", "guest's nearest atoms' distances, Å": {"Ta": [2.39, 2.39, 2.39, 2.39, 2.4, 2.4], "N": [2.57, 2.61, 3.07, 3.07, 3.07, 3.08, 3.08, 3.08]}, "guest's Bader charge, e": -1.21, "guest's Bader volume, Å³": 15.6, "guest's moment, μB": 0.0, "relaxation volume, Å³": 16.6, "atoms around the guest (x y z from it, Å)": "Ta 0.97 -1.66 1.41; Ta -1.93 0.01 1.41; Ta -0.96 -1.65 -1.44; Ta 0.96 1.68 1.41; Ta 1.92 0.01 -1.44; Ta -0.96 1.67 -1.43; N 0.00 0.01 2.57; N 0.00 0.01 -2.61; N 0.00 -3.07 -0.01; N -2.66 -1.53 -0.01; N 2.66 -1.53 -0.01; N -2.66 1.54 -0.01; N 2.66 1.55 -0.01; N 0.00 3.08 -0.01", "strain energy of the fixed cell, eV": 0.18}}}, "compared": {"Ta-rich": {"lowest of these sites": {"r²SCAN": "Ta site", "PBEsol": "Ta site", "RPBE": "Ta site", "optB86b-vdW": "Ta site"}, "each route's highest saddle over the guest on its lowest site, eV": {"as an interstitial": {"r²SCAN": 5.18, "PBEsol": 5.25, "RPBE": 5.1, "optB86b-vdW": 5.02}, "by Ta vacancies": {"r²SCAN": 5.37, "PBEsol": 5.61, "RPBE": 4.93, "optB86b-vdW": 5.42}}, "lowest of these routes": {"r²SCAN": "as an interstitial", "PBEsol": "as an interstitial", "RPBE": "by Ta vacancies", "optB86b-vdW": "as an interstitial"}}, "N-rich": {"lowest of these sites": {"r²SCAN": "Ta site", "PBEsol": "Ta site", "RPBE": "Ta site", "optB86b-vdW": "Ta site"}, "each route's highest saddle over the guest on its lowest site, eV": {"as an interstitial": {"r²SCAN": 6.72, "PBEsol": 6.83, "RPBE": 6.27, "optB86b-vdW": 6.57}, "by Ta vacancies": {"r²SCAN": 3.83, "PBEsol": 4.03, "RPBE": 3.75, "optB86b-vdW": 3.87}}, "lowest of these routes": {"r²SCAN": "by Ta vacancies", "PBEsol": "by Ta vacancies", "RPBE": "by Ta vacancies", "optB86b-vdW": "by Ta vacancies"}}}, "notes_on_the_results": {"doubts": ["With the quicker settings r²SCAN also found a structure 1.27 eV under the lowest interstitial, in which the defect has come apart or disordered the host. It isn't counted.", "The route as an interstitial has doubts, which its own record lists."]}, "run_times": ["r²SCAN relaxation of the perfect supercell, in our DFT code (108 atoms): 62 s on 16 vCPUs (AMD EPYC).", "r²SCAN single points at the full cutoff, on the fine mesh with a search for lower electronic states, and on the coarse mesh, in our DFT code, 8 runs (108 to 109 atoms): 356 to 627 s each on 32 vCPUs (AMD EPYC).", "single points in PBEsol, RPBE, optB86b-vdW, in our DFT code, 4 runs (108 to 109 atoms): 112 to 788 s each on 8 vCPUs (AMD EPYC).", "relaxations of a reference crystal or molecule in each functional, in our DFT code, 8 runs (1 to 9 atoms): 5 to 60 s each on 8 vCPUs (AMD EPYC).", "a search for single sites' forms with the learned potential PET-OMat-S 1.0, which only proposes structures, 2 runs (108 atoms): 81 to 523 s each on 4 vCPUs (AMD EPYC).", "r²SCAN relaxations of one site, in our DFT code, 2 runs (108 atoms): 444 to 1,031 s each on 8 vCPUs (AMD EPYC).", "a search for forms and paths with the learned potential PET-OMat-S 1.0, which only proposes structures (109 atoms): 1,170 s on 8 vCPUs (AMD EPYC).", "a stretch of the search for the lowest path, which is many r²SCAN relaxations and elastic bands, in our DFT code, 3 runs (109 atoms): 1,650 to 3,108 s each on 16 vCPUs (AMD EPYC).", "single points in HSE06, in our DFT code (109 atoms): 52 s on one H200."]}